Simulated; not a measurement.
{"formula": "NaLiGa2Si4O12", "space_group": "C2", "property": "spin–orbit splittings at the band edges", "method": {"name": "r²SCAN with spin–orbit coupling", "program": "dft", "known_error": "In our tests on 11 semiconductors with no atom heavier than tellurium, r²SCAN's split-off energies were typically 5% under the measured ones (in Carrier and Wei, arXiv:cond-mat/0403409), while its gaps are usually too narrow, and its spin splittings have had only one test against measurement (Sakano et al., arXiv:1205.3005)."}, "notes": ["The bands, and so the gap, were made self-consistent with spin–orbit coupling, with no atom moved.", "Coordinates of k are in the reciprocal axes of the conventional cell.", "The remaining notes are on the crystal's structure and ground state.", "The gap in r²SCAN is typically 20 to 30% too narrow, by our tests."], "values": {"r²SCAN_gap_without_the_coupling_eV": 5.34, "r²SCAN_gap_with_the_coupling_eV": 5.34, "valence_top_at": "near k = (0, 0.58, 0)", "conduction_bottom_at": "Γ", "valence_spin_splitting_meV": 2, "conduction_spin_splitting_meV": 0, "conduction_spin_splitting_coefficient_α_eV_Å": "under 0.05"}, "structure": {"cell": {"a": 9.553, "b": 8.652, "c": 5.275, "beta": 108.91}, "sites": [["Na", "2a", 0, -0.0017, 0], ["Li", "2b", 0, 0.551, 0.5], ["Ga", "2a", 0, 0.3925, 0], ["Ga", "2b", 0, 0.1958, 0.5], ["Si", "4c", 0.2049, 0.7036, 0.0028], ["Si", "4c", 0.2061, 0.8859, 0.5055], ["O", "4c", 0.1123, 0.3777, 0.3892], ["O", "4c", 0.1138, 0.2153, 0.8881], ["O", "4c", 0.1339, 0.5359, 0.9244], ["O", "4c", 0.1403, 0.0562, 0.4415], ["O", "4c", 0.1451, 0.8049, 0.7271], ["O", "4c", 0.1455, 0.787, 0.2262]], "relaxed_in": "r²SCAN", "starting_structure": "a calculated one from the Materials Project"}, "ground_state": {"method": "r²SCAN", "program": "dft", "energy_above_hull_meV_per_atom": 10, "magnetic_order": "none"}, "notes_on_the_results": {"notes": ["Without the coupling, neither edge is a threefold level that lies clear of the other bands, so no split-off energy is given.", "Spins at the valence edge: the band's two branches lie 1.9 meV apart. The edge is a valley away from the k-points at which time reversal makes them meet, so it has no linear coefficient.", "Spins at the conduction edge: the band's two branches lie within 1 meV of each other. Near Γ they have no splitting that is linear in k, or one with a coefficient under 0.05 eV Å."]}, "run_times": {"this_property": ["r²SCAN+SOC single point with band energies (20 atoms, 48 k-points, with a search for the band edges over many further k-points): 73 s on 16 vCPUs (Intel Xeon)."]}}